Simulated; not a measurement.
{"formula": "LuAu3Al7", "space_group": "R-3c", "property": "a calculation that gave no result", "of": {"calculation": "a core-hole calculation", "settings": {"element": "Al", "functional": "hse06"}}, "method": {"name": "a core-hole calculation in HSE06, for the crystal as relaxed in r²SCAN", "program": "dft"}, "structure": {"cell": {"a": 8.016, "c": 20.891}, "sites": [["Lu", "6b", 0, 0, 0], ["Au", "18e", 0.3263, 0, 0.25], ["Al", "6a", 0, 0, 0.25], ["Al", "36f", 0.01, 0.2054, 0.1372]], "relaxed_in": "r²SCAN", "starting_structure": "a measured one from the Crystallography Open Database"}, "ground_state": {"method": "r²SCAN", "program": "dft", "energy_above_hull_meV_per_atom": 6, "magnetic_order": "none"}, "notes_on_the_results": {"notes": ["The supercell needed more memory than a run is given here."]}, "run_times": {"this_calculation": ["HSE06 single point (22 atoms, 108 k-points): 63 s on 16 vCPUs (AMD EPYC).", "HSE06 ΔSCF core-level binding energy from a ground state and a spin-polarised core-hole run (88 atoms, 3×3×3 k-mesh): 1.8 h on 32 vCPUs (Intel Xeon).", "HSE06 ΔSCF core-level binding energy from a ground state and a spin-polarised core-hole run, out of memory (88 atoms, 3×3×3 k-mesh): 20 s on 32 vCPUs (AMD EPYC).", "Together these used 59 vCPU-hours."]}}